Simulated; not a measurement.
{"material": "amorphous SiO₂/largely crystalline HfO₂ with an oxide layer of 50% Nd and 50% Sc, at 3.6×10¹⁴ cations/cm²", "family": "thinner and thicker dipole layers between amorphous silica and largely crystalline hafnia", "design": {"dopant": "Sc", "codopant": "Nd", "share": 50, "cations": 4}, "added_cations_1e14_per_cm2": {"Nd": 1.81, "Sc": 1.81}, "method": "Learned potentials made this structure. NEP89 quenched the two films, and PET-MAD relaxed them, and then, with every mass set to 25 u, melted the middle of the stack at 5000 K, held it at 3200 K for 4.5 ps, cooled it to 1400 K in 9 ps and then to 100 K, and relaxed it. r²SCAN in our DFT code at 500 eV (PAW, Γ point, dipole correction) then relaxed it for up to 12 steps, towards 0.12 eV/Å. Atoms tagged 0 stayed where the potentials put them, and those tagged 2 moved as one body. The undoped stacks' and crystalline oxides' values were calculated beforehand in our DFT code, with the same PAW files. A threshold shift is the vacuum step of a blank, which is the same stack with a layer of HfO₂, less this stack's. The learned potential is poor for open 4f shells, so it melted La in place of Nd, and only the DFT relaxation tells the two apart. There Nd is trivalent, with its 4f electrons held in the core, so their levels are left out of the gap. The blank's layer has as many cations as this one. What HSE06 adds to the blank is taken from a blank with eight. No cell was tested for whether bonds still join the silica to the hafnia.", "check_against_measurements": "At this dose the method failed its check. With La, Al and Y, mean shifts from the blank were 0.165 V off, where predicting no shift gives 0.166, though the three came out in the measured order. From the stack with no layer, which wasn't the check's zero, they were 0.05 V off. The measured values were interpolated or scaled from other doses, and the other elements and quantities are unchecked at this one. No measured shift was compared for Nd. Measured with Sc alone, in other stacks: −0.05 V for a whole film of its oxide, with fixed charge taken out (Adachi et al., ECS Transactions 11(4), 157, 2007).", "limits": "There is no silicon channel, gate metal or fixed charge, and the layer was put at the interface by hand. The potentials have no explicit long-range electrostatics. PET-MAD's energies favour large dipoles more than r²SCAN's do, so it probably exaggerates differences between layers. The slab's free faces can set its gap. The melt's height is fixed by an assumed volume for each oxide, which the added thickness mostly repeats.", "note": "This is one small glass. Its step scatters from glass to glass by 0.6 to 1.2 V, depending on the layer, so only the mean of many is a prediction. A state's shares are as our DFT code divides it among the atoms, and another division would give other shares.", "caution": "Some of these results are doubtful; see the notes after them.", "zero_of_the_shifts": "The blank only adds HfO₂ to HfO₂, which should shift nothing, yet its vacuum step lies 0.21 ± 0.05 V from that of the stack with no layer, for an unknown cause. So the zero of these shifts is unsure by about that much, and those from the blank were mostly more negative than the measured ones.", "threshold_shift_of_all_cells_V": {"mean": -0.239, "standard_error": 0.07, "cells": 127, "mean_from_the_stack_with_no_layer": -0.028}, "r2SCAN": {"vacuum_step_hafnia_less_silica_eV": -1.209, "slab_gap_eV": 4.076, "highest_filled_state_shares": {"O": 0.92, "Si": 0.0, "Hf": 0.04, "Sc": 0.0, "Nd": 0.03}, "lowest_empty_state_shares": {"O": 0.42, "Si": 0.0, "Hf": 0.58, "Sc": 0.0, "Nd": 0.0}, "threshold_shift_V": -0.182, "largest_force_left_eV_per_angstrom": 0.095, "dopants": {"Nd": {"effective_coordination_number": 5.26, "oxygen_bond_angstrom": 2.354, "share_of_its_oxygens_on_Si": 0.27, "share_of_its_oxygens_on_Hf": 0.73}, "Sc": {"effective_coordination_number": 4.88, "oxygen_bond_angstrom": 2.086, "share_of_its_oxygens_on_Si": 0.33, "share_of_its_oxygens_on_Hf": 0.83}}, "Si_O_Si_bridges": 43, "oxygens_on_one_Si": 10, "O_O_bonds": 0}, "structure_from_the_learned_potentials": {"cell_angstrom": [10.5, 10.5, 28.0], "elements": "O O O O O O O O O O Si O O Si O Si O Si Si Si O O Si O Si Si O O O O O O O O O Si Si Si Si O O O O Si Si Si Si O O O O O O Si O Si Si Si O Si Si O O O Si O O O O O O O O O Hf O O Hf O O O O Hf Hf O Hf Hf O O O O O O O Hf Hf Hf O O O Hf O O O O Hf O O O O O Hf Hf O O O O Hf O O O Hf Hf O O Hf Hf O O O Hf O Hf O O Hf Hf O Hf O Hf O O O Sc O Sc Nd O O Nd O O O", "tags": "1111110101100110011011001100011111101000000011001010110101000101010000002122121222221111211211111221122111122212122222112121221122222111112122111111111111", "positions_angstrom": [[3.502, 6.76, 12.648], [4.117, 4.183, 12.203], [9.399, 9.686, 10.891], [1.125, 0.472, 10.148], [9.761, 5.008, 11.115], [10.434, 4.02, 13.542], [4.453, 9.65, 6.805], [8.96, 7.95, 13.094], [8.537, 1.467, 6.356], [5.751, 7.766, 13.569], [3.239, 5.466, 11.73], [7.376, 3.233, 5.043], [0.946, 4.693, 7.045], [3.509, 2.694, 12.475], [5.864, 0.449, 10.766], [6.876, 3.673, 8.967], [5.668, 2.308, 6.568], [5.34, 0.282, 12.294], [1.488, 2.042, 10.315], [7.638, 4.477, 6.084], [7.477, 4.759, 9.991], [7.013, 2.117, 9.36], [7.037, 1.801, 5.829], [3.736, 7.984, 8.864], [0.852, 9.037, 14.827], [10.278, 10.22, 9.622], [4.227, 7.091, 6.457], [0.634, 2.072, 6.637], [2.06, 8.692, 6.938], [8.596, 7.197, 10.515], [1.668, 5.07, 12.033], [3.503, 5.716, 10.129], [6.222, 10.401, 13.65], [0.403, 2.692, 11.339], [1.154, 4.041, 16.202], [10.15, 5.696, 7.069], [5.997, 9.081, 14.598], [1.544, 3.213, 7.374], [5.978, 0.838, 9.216], [6.539, 0.26, 5.452], [0.088, 8.867, 8.771], [5.784, 6.479, 8.434], [7.687, 3.846, 7.582], [4.573, 2.698, 7.694], [5.622, 8.192, 11.988], [4.597, 6.77, 9.526], [0.469, 8.68, 7.189], [9.09, 5.178, 5.944], [5.44, 7.111, 10.851], [5.279, 3.87, 8.609], [4.477, 9.382, 12.094], [10.352, 9.984, 6.413], [2.906, 2.172, 11.051], [8.586, 8.419, 11.585], [9.738, 0.863, 8.544], [0.288, 4.169, 11.981], [5.798, 6.813, 6.827], [8.822, 5.693, 10.019], [4.536, 1.378, 8.65], [9.944, 0.983, 6.943], [3.575, 8.362, 7.275], [7.229, 8.892, 15.611], [6.461, 5.6, 5.998], [0.749, 10.41, 14.028], [6.073, 9.755, 6.668], [4.692, 1.649, 12.784], [9.519, 5.755, 8.562], [6.605, 8.215, 6.516], [3.15, 3.108, 7.034], [6.627, 10.364, 8.084], [1.504, 2.949, 8.962], [10.481, 7.232, 6.672], [4.682, 1.34, 21.139], [8.298, 0.955, 17.124], [1.18, 8.062, 22.529], [1.177, 9.316, 20.946], [4.625, 8.926, 15.418], [6.429, 5.477, 21.428], [2.213, 9.1, 15.778], [1.182, 6.59, 21.141], [6.428, 4.102, 22.899], [8.176, 9.318, 20.946], [9.93, 5.479, 21.429], [4.682, 2.81, 22.53], [4.553, 6.042, 17.329], [1.158, 2.063, 19.037], [9.89, 10.151, 17.468], [9.922, 6.321, 19.278], [8.179, 6.593, 21.139], [8.28, 6.418, 17.27], [6.407, 3.133, 18.537], [1.183, 4.064, 20.949], [7.197, 5.908, 14.825], [2.815, 0.672, 19.292], [8.493, 7.281, 14.982], [1.361, 7.312, 19.062], [2.797, 9.995, 17.558], [2.932, 1.662, 22.956], [2.929, 4.103, 22.907], [9.929, 0.81, 19.278], [8.251, 2.339, 18.59], [9.925, 1.664, 22.956], [2.932, 6.914, 22.957], [6.467, 5.928, 19.368], [10.012, 8.901, 15.762], [3.371, 7.566, 14.484], [1.278, 6.175, 17.488], [6.429, 9.354, 22.904], [8.18, 1.345, 21.13], [4.68, 6.592, 21.137], [3.215, 8.358, 18.609], [9.927, 0.228, 21.43], [2.923, 4.774, 17.254], [6.428, 6.911, 22.956], [9.93, 6.913, 22.955], [4.686, 9.317, 20.944], [4.677, 4.065, 20.948], [2.929, 0.228, 21.429], [3.002, 5.833, 15.289], [10.18, 3.395, 18.72], [1.179, 1.34, 21.146], [4.724, 7.042, 18.991], [4.681, 8.062, 22.528], [6.16, 8.331, 18.526], [2.93, 9.355, 22.898], [8.18, 2.812, 22.525], [4.653, 2.154, 18.517], [6.517, 0.714, 19.249], [8.18, 4.069, 20.943], [6.434, 1.661, 22.953], [8.179, 8.062, 22.53], [9.928, 4.105, 22.9], [6.432, 0.225, 21.428], [2.929, 5.878, 19.362], [1.161, 1.006, 17.186], [9.949, 5.076, 17.344], [7.982, 7.3, 19.011], [9.976, 5.988, 15.457], [1.18, 2.813, 22.533], [0.886, 9.053, 18.227], [2.931, 5.475, 21.433], [9.925, 9.355, 22.901], [8.503, 9.05, 18.23], [2.765, 3.218, 18.679], [1.088, 5.424, 14.553], [1.32, 7.635, 14.068], [6.656, 10.065, 17.666], [6.427, 4.742, 16.58], [7.036, 8.882, 11.621], [8.493, 3.677, 16.992], [0.71, 2.048, 14.791], [4.612, 0.48, 17.363], [4.396, 3.366, 16.854], [2.476, 2.723, 13.693]]}, "structure_after_r2SCAN": {"cell_angstrom": [10.5, 10.5, 28.0], "elements": "O O O O O O O O O O Si O O Si O Si O Si Si Si O O Si O Si Si O O O O O O O O O Si Si Si Si O O O O Si Si Si Si O O O O O O Si O Si Si Si O Si Si O O O Si O O O O O O O O O Hf O O Hf O O O O Hf Hf O Hf Hf O O O O O O O Hf Hf Hf O O O Hf O O O O Hf O O O O O Hf Hf O O O O Hf O O O Hf Hf O O Hf Hf O O O Hf O Hf O O Hf Hf O Hf O Hf O O O Sc O Sc Nd O O Nd O O O", "tags": "1111110101100110011011001100011111101000000011001010110101000101010000002122121222221111211211111221122111122212122222112121221122222111112122111111111111", "positions_angstrom": [[3.638, 6.769, 12.495], [4.21, 4.181, 12.099], [9.321, 9.745, 10.818], [1.125, 0.47, 10.15], [9.796, 5.109, 11.112], [10.506, 4.058, 13.487], [4.453, 9.65, 6.805], [9.196, 8.013, 12.957], [8.537, 1.467, 6.356], [5.702, 7.795, 13.632], [3.32, 5.457, 11.64], [7.376, 3.233, 5.043], [0.946, 4.693, 7.045], [3.559, 2.722, 12.423], [5.868, 0.371, 10.748], [6.876, 3.673, 8.967], [5.668, 2.308, 6.568], [5.353, 0.267, 12.287], [1.485, 2.039, 10.307], [7.638, 4.477, 6.084], [7.495, 4.748, 9.995], [7.002, 2.118, 9.381], [7.037, 1.801, 5.829], [3.736, 7.984, 8.864], [1.077, 9.221, 14.446], [10.279, 10.229, 9.607], [4.227, 7.091, 6.457], [0.634, 2.072, 6.637], [2.06, 8.692, 6.938], [8.527, 7.234, 10.445], [1.742, 5.069, 11.964], [3.55, 5.692, 10.045], [6.225, 10.426, 13.654], [0.385, 2.735, 11.278], [1.517, 4.143, 16.004], [10.15, 5.696, 7.069], [6.122, 9.114, 14.621], [1.544, 3.213, 7.374], [5.978, 0.838, 9.216], [6.539, 0.26, 5.452], [0.088, 8.867, 8.771], [5.784, 6.479, 8.434], [7.687, 3.846, 7.582], [4.573, 2.698, 7.694], [5.618, 8.159, 12.011], [4.616, 6.789, 9.509], [0.469, 8.68, 7.189], [9.09, 5.178, 5.944], [5.5, 7.162, 10.794], [5.279, 3.87, 8.609], [4.475, 9.363, 12.142], [10.352, 9.984, 6.413], [2.904, 2.176, 11.038], [8.608, 8.442, 11.527], [9.738, 0.863, 8.544], [0.312, 4.209, 11.923], [5.798, 6.813, 6.827], [8.811, 5.722, 10.009], [4.536, 1.378, 8.65], [9.944, 0.983, 6.943], [3.575, 8.362, 7.275], [7.472, 8.93, 15.45], [6.461, 5.6, 5.998], [0.87, 10.624, 13.726], [6.073, 9.755, 6.668], [4.716, 1.651, 12.74], [9.519, 5.755, 8.562], [6.605, 8.215, 6.516], [3.15, 3.108, 7.034], [6.627, 10.364, 8.084], [1.504, 2.949, 8.962], [10.481, 7.232, 6.672], [5.199, 1.478, 20.798], [8.834, 1.071, 16.813], [1.696, 8.199, 22.188], [1.694, 9.453, 20.605], [4.811, 8.982, 15.562], [6.945, 5.614, 21.087], [2.482, 9.351, 15.345], [1.699, 6.727, 20.8], [6.945, 4.239, 22.558], [8.692, 9.455, 20.605], [10.446, 5.616, 21.088], [5.198, 2.947, 22.189], [5.056, 6.167, 16.978], [1.669, 2.147, 18.675], [10.41, 10.241, 17.175], [10.414, 6.442, 18.963], [8.696, 6.73, 20.798], [8.693, 6.526, 16.986], [6.902, 3.225, 18.256], [1.699, 4.201, 20.608], [7.551, 5.985, 14.564], [3.349, 0.774, 18.891], [8.829, 7.335, 14.851], [1.885, 7.467, 18.738], [3.385, 10.07, 17.098], [3.448, 1.8, 22.615], [3.446, 4.24, 22.566], [10.443, 0.89, 18.972], [8.75, 2.435, 18.317], [10.441, 1.801, 22.615], [3.448, 7.051, 22.616], [6.96, 6.021, 19.025], [10.33, 9.015, 15.484], [3.544, 7.721, 14.304], [1.755, 6.309, 17.21], [6.946, 9.491, 22.563], [8.696, 1.482, 20.789], [5.196, 6.729, 20.796], [3.736, 8.468, 18.222], [10.444, 0.365, 21.088], [3.399, 4.916, 16.97], [6.945, 7.048, 22.615], [10.446, 7.05, 22.614], [5.202, 9.454, 20.603], [5.193, 4.202, 20.607], [3.446, 0.365, 21.088], [3.276, 5.968, 15.069], [10.661, 3.478, 18.467], [1.695, 1.477, 20.805], [5.238, 7.157, 18.646], [5.198, 8.199, 22.187], [6.677, 8.47, 18.296], [3.446, 9.492, 22.557], [8.696, 2.949, 22.184], [5.127, 2.281, 18.19], [7.068, 0.831, 18.957], [8.696, 4.207, 20.602], [6.951, 1.798, 22.612], [8.695, 8.199, 22.189], [10.444, 4.242, 22.559], [6.948, 0.362, 21.087], [3.451, 6.008, 19.022], [1.606, 1.153, 16.826], [10.425, 5.185, 17.106], [8.466, 7.43, 18.722], [10.396, 6.109, 15.236], [1.696, 2.95, 22.192], [1.442, 9.181, 17.863], [3.447, 5.612, 21.092], [10.441, 9.492, 22.56], [9.02, 9.147, 17.925], [3.248, 3.346, 18.375], [1.422, 5.415, 14.309], [1.555, 7.805, 13.744], [7.196, 10.186, 17.391], [6.904, 4.821, 16.378], [7.055, 8.848, 11.758], [8.982, 3.782, 16.719], [0.763, 2.17, 14.703], [5.178, 0.646, 17.018], [4.893, 3.522, 16.562], [2.555, 2.874, 13.647]]}, "notes_on_the_results": {"known_limit": "Where our DFT code holds a lanthanide's 4f shell in the core, it uses pslibrary's PAW files with an added f projector. That projector was set by agreement with VASP, so a repeat in VASP isn't wholly independent. "}, "run_times": ["melt and quench of 2 cells with the learned potential PET-MAD, 64 runs (154 atoms): 2,997 to 4,966 s each on 4 vCPUs (AMD EPYC, Intel Xeon).", "r²SCAN relaxation in our DFT code, 128 runs (154 atoms): 98 to 805 s each on 16 vCPUs (AMD EPYC, Intel Xeon).", "HSE06 single point in our DFT code, 4 runs (154 atoms): 372 to 585 s each on 16 vCPUs (AMD EPYC)."]}